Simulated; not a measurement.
{"material": "Re₂P on Si(001)", "family": "metallic compounds on silicon and germanium", "design": {"semiconductor": "Si", "face": "(001)", "contact": "Re2P"}, "name": "Re₂P on Si(001)", "semiconductor": "Si", "semiconductor_face": "(001)", "contact": "Re2P", "contact_structure": "relaxed from COD 9009204", "contact_space_group": "Pnma", "spin": "none, so any magnetic order is left out", "terminating_element": null, "segregated_element": null, "method": "Periodic cells of alternating semiconductor and contact, each with two interfaces and its own orientation of the contact, which takes the strain. The learned potential PET-MAD chose each cell's endings and arrangement. Our DFT code then relaxed all but the semiconductor's middle in r²SCAN (PAW, 480 eV). A barrier joins r²SCAN's Fermi level to the bulk's HSE06 band edges through the electrostatic potential in that middle, with spin–orbit coupling in the valence edge. It and the interface energy are means of the cell's two interfaces. The interface energy is against the bulk semiconductor and the strained contact, whose strain energy is the learned potential's, at the chemical potentials given, which are in the middle of any range that is left free, and against the pure element for any added atoms. That with no reservoir has each cell at the potentials that favour it least, of those that the two crystals allow. A relaxation has settled once its forces are under 0.12 eV/Å and the next step promises under 0.03 eV, or once they are under 0.35 eV/Å and two steps have gained under 0.03 eV.", "check_against_measurements": {"summary": "This method failed its comparison with measurements on such contacts. Against published barriers of 12 compound contacts on Si and Ge, half of them sputtered nitrides and most with one reading, it was 0.30 eV off (root mean square). The difference between two contacts was 0.36 eV off, which is worse than the 0.26 eV of predicting none, and had the right sign in only 7 of 18 pairs that differ by 0.2 eV or more. Three of the nitrides, including the worst miss, had an amorphous layer at the interface, which the calculation lacks, but it fails without them too. SiGe and interface energies are unchecked. So these values are this method's, and aren't known to be a real contact's.", "properties": {}}, "notes": ["every interface is clean and at 0 K; the search lets the outer 3 to 4 Å of each crystal mix, which for a reactive metal can take up most or all of the contact, as that may be only 11 Å thick", "the search is short and can miss the lowest arrangement, and the barriers have no image lowering or band bending", "the k-mesh is shifted to leave out the zone's centre, so states at a band's very edge aren't sampled; a negative barrier means that the Fermi level lies in the band, and its size is rough", "VASP supplied the band edges' small steps from the k-mesh to the true extrema, and the spin–orbit shift"], "electron_barrier_eV": 0.54, "hole_barrier_eV": 0.58, "hse06_band_gap_eV": 1.12, "interface_energy_J_per_m2": 1.51, "interface_energy_with_no_reservoir_J_per_m2": 1.53, "values_are": "means over the cells", "cells_without_a_result": 0, "barrier_standard_error_eV": 0.1, "barrier_standard_error_is": "from the 0.14 eV by which such a contact's cells usually scatter", "chemical_potentials_against_the_elements_eV": {"Si": 0.0, "Re": -0.23, "P": -0.46}, "cells": [{"contact_face": "(001)", "contact_strains_percent": [5.5, -1.6], "area_angstrom2": 118.4, "formula": "P43Re84Si131", "electron_barrier_eV": 0.62, "hole_barrier_eV": 0.5, "interface_energy_J_per_m2": 1.39, "k_mesh": [6, 2, 1], "largest_force_eV_per_angstrom": 0.079, "relaxation_settled": true, "thickest_mixed_layer_angstrom": 0.0, "contact_atoms": 127, "contact_atoms_over_3.6_angstrom_from_the_semiconductors": 87, "structure_from_the_learned_potential": {"lattice_angstrom": [[3.846, 3.846, 0.0], [-15.386, 15.386, 0.0], [-6.211, 8.046, 37.034]], "species": ["Re", "Re", "Re", "Re", "Re", "Re", "Re", "Re", "Re", "Re", "Re", "Re", "Re", "Re", "P", "P", "P", "P", "P", "P", "P", "Re", "Re", "Re", "Re", "Re", "Re", "Re", "Si", "Si", "Si", "Si", "Si", "Si", "Si", "Si", "Si", "Si", "Si", "Si", "Si", "Si", "Si", "Si", "Si", "Si", "Si", "Si", "Si", "Si", "Si", "Si", "Si", "Si", "Si", "Si", "Si", "Si", "Si", "Si", "Si", "Si", "Si", "Si", "Si", "Si", "Si", "Si", "Si", "Si", "Si", "Si", "Si", "Si", "Si", "Si", "Si", "Si", "Si", "Si", "Si", "Si", "Si", "Si", "Si", "Si", "Si", "Si", "Si", "Si", "Si", "Si", "Si", "Si", "Si", "Si", "Si", "Si", "Si", "Si", "Si", "Si", "Si", "Si", "Si", "Si", "Si", "Si", "Si", "Si", "Si", "Si", "Si", "Si", "Si", "Si", "Si", "Si", "Si", "Si", "Si", "Si", "Si", "Si", "Si", "Si", "Si", "Si", "Si", "Si", "Si", "Si", "Si", "Si", "Si", "Si", "Si", "Si", "Si", "Si", "Si", "Si", "Si", "Si", "Si", "Si", "Si", "Si", "Si", "Si", "Si", "Si", "Si", "Si", "Si", "Si", "Si", "Si", "Si", "P", "Re", "Re", "Re", "Re", "Re", "Re", "Re", "P", "P", "P", "P", "P", "P", "P", "Re", "Re", "Re", "Re", "Re", "Re", "Re", "Re", "Re", "Re", "Re", "Re", "Re", "Re", "P", "P", "P", "P", "P", "P", "P", "Re", "Re", "Re", "Re", "Re", "Re", "Re", "Re", "Re", "Re", "Re", "Re", "Re", "Re", "P", "P", "P", "P", "P", "P", "P", "Re", "Re", "Re", "Re", "Re", "Re", "Re", "Re", "Re", "Re", "Re", "Re", "Re", "Re", "P", "P", "P", "P", "P", "P", "P", "Re", "Re", "Re", "Re", "Re", "Re", "Re", "Re", "Re", "Re", "Re", "Re", "Re", "Re", "P", "P", "P", "P", "P", "P", "P"], "cartesian_positions_angstrom": [[-0.229, 5.387, -13.948], [-4.627, 9.738, -13.974], [-9.042, 14.116, -13.916], [-6.722, 11.799, -13.945], [2.009, 3.064, -13.87], [-2.344, 7.442, -13.914], [-11.192, 16.281, -13.83], [-6.551, 7.836, -13.22], [-2.164, 3.473, -13.155], [-10.936, 12.2, -13.158], [-8.591, 9.866, -13.122], [0.076, 1.112, -13.033], [-4.225, 5.51, -13.069], [-13.126, 14.348, -12.968], [-6.95, 13.831, -12.507], [-2.593, 9.477, -12.486], [1.76, 5.169, -12.314], [-9.228, 15.973, -12.276], [-11.518, 18.2, -12.21], [-4.828, 11.597, -12.269], [-0.388, 7.254, -12.174], [0.167, 3.634, -11.872], [-4.156, 7.998, -11.797], [-8.467, 12.314, -11.793], [-1.876, 5.703, -11.547], [-6.276, 10.006, -11.553], [-13.179, 16.88, -11.404], [-10.517, 14.313, -11.381], [-6.395, 7.708, -10.765], [-10.676, 11.954, -10.72], [-12.808, 14.49, -10.583], [-8.417, 10.234, -10.568], [-4.06, 5.992, -10.485], [-0.064, 1.823, -10.376], [-11.243, 16.324, -10.128], [0.042, 5.063, -10.013], [-3.64, 9.57, -9.979], [-7.68, 13.721, -9.936], [-5.735, 9.762, -9.026], [-9.751, 13.716, -8.965], [-1.968, 5.684, -8.977], [-13.392, 17.216, -8.951], [1.987, 5.643, -8.854], [-5.559, 5.636, -8.715], [-9.816, 17.356, -8.653], [-9.613, 9.626, -8.689], [-5.732, 7.739, -7.599], [-1.933, 3.783, -7.566], [-9.649, 11.682, -7.554], [1.943, 3.746, -7.521], [-1.861, 7.544, -7.481], [-5.757, 11.514, -7.448], [-13.552, 15.457, -7.418], [-9.621, 15.42, -7.382], [-3.794, 11.53, -6.146], [-7.719, 11.57, -6.142], [-3.813, 3.807, -6.117], [-3.831, 7.703, -6.162], [-0.054, 0.005, -6.074], [-0.006, 3.832, -6.169], [-7.667, 15.397, -6.105], [-11.585, 15.394, -6.096], [-7.693, 9.616, -4.76], [-7.693, 13.462, -4.76], [-3.846, 5.77, -4.76], [-3.846, 9.616, -4.76], [0.0, 1.923, -4.76], [0.0, 5.77, -4.76], [-11.539, 13.462, -4.76], [-11.539, 17.309, -4.76], [-1.923, 9.616, -3.4], [-5.77, 9.616, -3.4], [-1.923, 1.923, -3.4], [-1.923, 5.77, -3.4], [-13.462, 13.462, -3.4], [1.923, 1.923, -3.4], [-9.616, 9.616, -3.4], [-9.616, 13.462, -3.4], [-5.77, 7.693, -2.04], [-5.77, 11.539, -2.04], [-1.923, 3.846, -2.04], [-1.923, 7.693, -2.04], [-13.462, 15.386, -2.04], [1.923, 3.846, -2.04], [-9.616, 11.539, -2.04], [-9.616, 15.386, -2.04], [-3.846, 3.846, -0.68], [-3.846, 7.693, -0.68], [0.0, 0.0, -0.68], [0.0, 3.846, -0.68], [-7.693, 15.386, -0.68], [-11.539, 15.386, -0.68], [-7.693, 7.693, -0.68], [-7.693, 11.539, -0.68], [-3.846, 5.77, 0.68], [-3.846, 9.616, 0.68], [0.0, 1.923, 0.68], [0.0, 5.77, 0.68], [-11.539, 13.462, 0.68], [-11.539, 17.309, 0.68], [-7.693, 9.616, 0.68], [-7.693, 13.462, 0.68], [-1.923, 1.923, 2.04], [-1.923, 5.77, 2.04], [-13.462, 13.462, 2.04], [1.923, 1.923, 2.04], [-9.616, 9.616, 2.04], [-9.616, 13.462, 2.04], [-1.923, 9.616, 2.04], [-5.77, 9.616, 2.04], [-1.923, 3.846, 3.4], [-1.923, 7.693, 3.4], [-13.462, 15.386, 3.4], [1.923, 3.846, 3.4], [-9.616, 11.539, 3.4], [-9.616, 15.386, 3.4], [-5.77, 7.693, 3.4], [-5.77, 11.539, 3.4], [0.0, 0.0, 4.76], [0.0, 3.846, 4.76], [-7.693, 15.386, 4.76], [-11.539, 15.386, 4.76], [-7.693, 7.693, 4.76], [-7.693, 11.539, 4.76], [-3.846, 3.846, 4.76], [-3.846, 7.693, 4.76], [-0.007, 1.937, 6.059], [-0.054, 5.762, 6.096], [-11.579, 13.489, 6.151], [-11.564, 17.331, 6.161], [-7.662, 9.616, 6.159], [-7.631, 13.449, 6.139], [-3.873, 5.758, 6.138], [-3.812, 9.577, 6.11], [-1.934, 1.959, 7.345], [-9.593, 13.416, 7.435], [-5.696, 9.454, 7.486], [1.838, 1.994, 7.476], [-1.954, 5.706, 7.521], [-1.932, 9.551, 7.544], [-13.515, 13.609, 7.58], [-9.558, 9.64, 7.586], [-9.619, 15.363, 8.674], [-5.518, 11.38, 8.717], [1.708, 3.977, 8.716], [-1.858, 7.612, 8.861], [-2.079, 3.708, 8.869], [-5.757, 7.573, 8.972], [-9.526, 11.652, 8.99], [-13.638, 15.644, 9.024], [-0.184, 4.681, 9.857], [-11.537, 15.534, 9.936], [-3.744, 6.856, 9.976], [-7.444, 11.359, 9.998], [-0.037, 7.101, 10.346], [-3.943, 11.573, 10.455], [-8.336, 15.894, 10.522], [2.819, 4.91, 10.511], [-10.612, 17.588, 10.72], [-6.3, 13.332, 10.855], [-1.485, 3.271, 11.408], [-10.042, 11.742, 11.509], [-14.306, 16.05, 11.488], [-5.608, 7.417, 11.546], [-7.931, 9.74, 11.752], [-12.241, 14.082, 11.797], [-3.583, 5.313, 11.779], [-4.11, 8.961, 12.173], [-12.965, 17.755, 12.182], [-8.619, 13.333, 12.292], [-1.998, 6.841, 12.294], [0.202, 4.57, 12.281], [-10.702, 15.595, 12.489], [-6.333, 11.175, 12.516], [2.42, 4.548, 12.969], [-4.11, 11.072, 13.042], [-8.498, 15.459, 13.093], [0.18, 6.748, 13.061], [-2.024, 8.996, 13.133], [-10.848, 17.808, 13.166], [-6.461, 13.413, 13.199], [0.469, 2.625, 13.8], [-6.076, 9.155, 13.903], [-1.75, 4.842, 13.869], [-10.468, 13.538, 13.93], [-3.941, 7.064, 13.924], [-12.775, 15.871, 13.917], [-8.373, 11.458, 13.957], [-10.399, 11.53, 15.099], [-12.573, 13.779, 15.027], [-14.826, 15.977, 15.002], [-1.597, 2.778, 14.964], [-3.794, 4.992, 15.033], [-5.982, 7.127, 15.048], [-8.148, 9.356, 15.043], [-8.192, 13.767, 15.417], [-10.36, 15.946, 15.353], [2.76, 2.809, 15.344], [0.611, 4.974, 15.314], [-1.589, 7.18, 15.378], [-3.784, 9.371, 15.399], [-5.956, 11.544, 15.368], [-10.612, 13.535, 16.673], [-12.817, 15.744, 16.643], [0.358, 2.56, 16.6], [-1.809, 4.744, 16.637], [-4.013, 6.944, 16.68], [-6.195, 9.128, 16.672], [-8.4, 11.321, 16.685], [-8.414, 15.74, 17.056], [-10.626, 17.932, 16.988], [2.561, 4.762, 17.017], [0.379, 6.943, 17.017], [-1.811, 9.138, 17.074], [-4.003, 11.334, 17.062], [-6.206, 13.515, 17.05], [-8.253, 13.691, 18.144], [-10.467, 15.895, 18.113], [-12.665, 18.097, 18.093], [0.526, 4.899, 18.106], [-1.656, 7.085, 18.141], [-3.857, 9.293, 18.161], [-6.046, 11.475, 18.146], [-10.175, 11.764, 18.894], [-12.373, 13.952, 18.88], [-14.58, 16.166, 18.854], [-1.404, 2.981, 18.885], [-3.595, 5.172, 18.916], [-5.791, 7.371, 18.933], [-7.968, 9.546, 18.919], [-10.331, 13.817, 19.967], [-12.532, 16.001, 19.955], [0.649, 2.827, 19.942], [-1.558, 5.011, 20.019], [-3.747, 7.217, 20.004], [-5.937, 9.408, 20.038], [-8.126, 11.603, 19.986], [-8.68, 15.455, 20.361], [-10.878, 17.65, 20.328], [2.3, 4.465, 20.336], [0.095, 6.667, 20.375], [-2.106, 8.864, 20.418], [-4.283, 11.053, 20.405], [-6.481, 13.258, 20.361], [-10.11, 11.862, 21.63], [-12.282, 14.022, 21.649], [-14.508, 16.237, 21.59], [-1.3, 3.025, 21.664], [-3.551, 5.261, 21.683], [-5.706, 7.432, 21.72], [-7.904, 9.644, 21.684], [-8.473, 13.466, 21.979], [-10.629, 15.684, 21.984], [-12.866, 17.843, 21.918], [0.354, 4.692, 21.979], [-1.915, 6.897, 22.023], [-4.075, 9.074, 22.052], [-6.27, 11.318, 22.041]]}, "structure_relaxed_in_r2scan": {"lattice_angstrom": [[3.846, 3.846, 0.0], [-15.386, 15.386, 0.0], [-6.211, 8.062, 36.985]], "species": ["Re", "Re", "Re", "Re", "Re", "Re", "Re", "Re", "Re", "Re", "Re", "Re", "Re", "Re", "P", "P", "P", "P", "P", "P", "P", "Re", "Re", "Re", "Re", "Re", "Re", "Re", "Si", "Si", "Si", "Si", "Si", "Si", "Si", "Si", "Si", "Si", "Si", "Si", "Si", "Si", "Si", "Si", "Si", "Si", "Si", "Si", "Si", "Si", "Si", "Si", "Si", "Si", "Si", "Si", "Si", "Si", "Si", "Si", "Si", "Si", "Si", "Si", "Si", "Si", "Si", "Si", "Si", "Si", "Si", "Si", "Si", "Si", "Si", "Si", "Si", "Si", "Si", "Si", "Si", "Si", "Si", "Si", "Si", "Si", "Si", "Si", "Si", "Si", "Si", "Si", "Si", "Si", "Si", "Si", "Si", "Si", "Si", "Si", "Si", "Si", "Si", "Si", "Si", "Si", "Si", "Si", "Si", "Si", "Si", "Si", "Si", "Si", "Si", "Si", "Si", "Si", "Si", "Si", "Si", "Si", "Si", "Si", "Si", "Si", "Si", "Si", "Si", "Si", "Si", "Si", "Si", "Si", "Si", "Si", "Si", "Si", "Si", "Si", "Si", "Si", "Si", "Si", "Si", "Si", "Si", "Si", "Si", "Si", "Si", "Si", "Si", "Si", "Si", "Si", "Si", "Si", "Si", "P", "Re", "Re", "Re", "Re", "Re", "Re", "Re", "P", "P", "P", "P", "P", "P", "P", "Re", "Re", "Re", "Re", "Re", "Re", "Re", "Re", "Re", "Re", "Re", "Re", "Re", "Re", "P", "P", "P", "P", "P", "P", "P", "Re", "Re", "Re", "Re", "Re", "Re", "Re", "Re", "Re", "Re", "Re", "Re", "Re", "Re", "P", "P", "P", "P", "P", "P", "P", "Re", "Re", "Re", "Re", "Re", "Re", "Re", "Re", "Re", "Re", "Re", "Re", "Re", "Re", "P", "P", "P", "P", "P", "P", "P", "Re", "Re", "Re", "Re", "Re", "Re", "Re", "Re", "Re", "Re", "Re", "Re", "Re", "Re", "P", "P", "P", "P", "P", "P", "P"], "cartesian_positions_angstrom": [[-0.226, 5.388, -13.936], [-4.691, 9.795, -13.942], [-9.074, 14.127, -13.885], [-6.733, 11.81, -13.922], [1.96, 3.11, -13.844], [-2.3, 7.412, -13.863], [-11.227, 16.279, -13.83], [-6.616, 7.891, -13.23], [-2.172, 3.504, -13.132], [-10.974, 12.215, -13.15], [-8.609, 9.876, -13.148], [0.049, 1.135, -13.04], [-4.207, 5.491, -13.091], [-13.146, 14.335, -12.998], [-6.963, 13.85, -12.533], [-2.597, 9.52, -12.571], [1.716, 5.176, -12.365], [-9.251, 15.967, -12.253], [-11.541, 18.22, -12.232], [-4.855, 11.651, -12.194], [-0.368, 7.283, -12.082], [0.139, 3.63, -11.822], [-4.149, 8.013, -11.835], [-8.473, 12.307, -11.81], [-1.88, 5.708, -11.54], [-6.298, 10.023, -11.527], [-13.19, 16.879, -11.4], [-10.531, 14.294, -11.31], [-6.417, 7.729, -10.779], [-10.699, 11.945, -10.714], [-12.848, 14.465, -10.611], [-8.41, 10.251, -10.547], [-4.057, 6.019, -10.496], [-0.093, 1.72, -10.448], [-11.31, 16.273, -10.077], [0.02, 5.068, -9.981], [-3.606, 9.542, -9.973], [-7.709, 13.688, -9.909], [-5.697, 9.759, -9.029], [-9.736, 13.714, -8.916], [-1.985, 5.687, -8.966], [-13.464, 17.23, -8.967], [1.972, 5.677, -8.868], [-5.522, 5.63, -8.705], [-9.864, 17.348, -8.647], [-9.614, 9.61, -8.692], [-5.722, 7.742, -7.598], [-1.923, 3.796, -7.558], [-9.64, 11.671, -7.549], [1.93, 3.764, -7.535], [-1.852, 7.543, -7.46], [-5.742, 11.499, -7.445], [-13.552, 15.465, -7.417], [-9.613, 15.422, -7.365], [-3.786, 11.527, -6.145], [-7.712, 11.57, -6.143], [-3.802, 3.8, -6.108], [-3.834, 7.705, -6.153], [-0.064, 0.005, -6.081], [-0.004, 3.836, -6.157], [-7.654, 15.391, -6.101], [-11.581, 15.401, -6.092], [-7.693, 9.616, -4.76], [-7.693, 13.462, -4.76], [-3.846, 5.77, -4.76], [-3.846, 9.616, -4.76], [0.0, 1.923, -4.76], [0.0, 5.77, -4.76], [-11.539, 13.462, -4.76], [-11.539, 17.309, -4.76], [-1.923, 9.616, -3.4], [-5.77, 9.616, -3.4], [-1.923, 1.923, -3.4], [-1.923, 5.77, -3.4], [-13.462, 13.462, -3.4], [1.923, 1.923, -3.4], [-9.616, 9.616, -3.4], [-9.616, 13.462, -3.4], [-5.77, 7.693, -2.04], [-5.77, 11.539, -2.04], [-1.923, 3.846, -2.04], [-1.923, 7.693, -2.04], [-13.462, 15.386, -2.04], [1.923, 3.846, -2.04], [-9.616, 11.539, -2.04], [-9.616, 15.386, -2.04], [-3.846, 3.846, -0.68], [-3.846, 7.693, -0.68], [0.0, 0.0, -0.68], [0.0, 3.846, -0.68], [-7.693, 15.386, -0.68], [-11.539, 15.386, -0.68], [-7.693, 7.693, -0.68], [-7.693, 11.539, -0.68], [-3.846, 5.77, 0.68], [-3.846, 9.616, 0.68], [0.0, 1.923, 0.68], [0.0, 5.77, 0.68], [-11.539, 13.462, 0.68], [-11.539, 17.309, 0.68], [-7.693, 9.616, 0.68], [-7.693, 13.462, 0.68], [-1.923, 1.923, 2.04], [-1.923, 5.77, 2.04], [-13.462, 13.462, 2.04], [1.923, 1.923, 2.04], [-9.616, 9.616, 2.04], [-9.616, 13.462, 2.04], [-1.923, 9.616, 2.04], [-5.77, 9.616, 2.04], [-1.923, 3.846, 3.4], [-1.923, 7.693, 3.4], [-13.462, 15.386, 3.4], [1.923, 3.846, 3.4], [-9.616, 11.539, 3.4], [-9.616, 15.386, 3.4], [-5.77, 7.693, 3.4], [-5.77, 11.539, 3.4], [0.0, 0.0, 4.76], [0.0, 3.846, 4.76], [-7.693, 15.386, 4.76], [-11.539, 15.386, 4.76], [-7.693, 7.693, 4.76], [-7.693, 11.539, 4.76], [-3.846, 3.846, 4.76], [-3.846, 7.693, 4.76], [0.009, 1.937, 6.052], [-0.044, 5.765, 6.103], [-11.562, 13.491, 6.158], [-11.534, 17.326, 6.148], [-7.657, 9.619, 6.152], [-7.608, 13.446, 6.142], [-3.843, 5.768, 6.142], [-3.791, 9.566, 6.108], [-1.916, 1.964, 7.337], [-9.561, 13.41, 7.435], [-5.677, 9.449, 7.472], [1.866, 1.949, 7.443], [-1.932, 5.754, 7.556], [-1.9, 9.554, 7.545], [-13.495, 13.612, 7.583], [-9.534, 9.646, 7.6], [-9.603, 15.361, 8.68], [-5.456, 11.374, 8.714], [1.692, 3.933, 8.653], [-1.807, 7.664, 8.952], [-2.096, 3.717, 8.861], [-5.763, 7.568, 8.961], [-9.461, 11.658, 9.002], [-13.626, 15.647, 9.022], [-0.18, 4.6, 9.813], [-11.536, 15.534, 9.919], [-3.734, 6.892, 9.938], [-7.381, 11.316, 9.979], [0.074, 6.913, 10.425], [-3.94, 11.573, 10.507], [-8.357, 15.94, 10.53], [2.724, 4.794, 10.521], [-10.647, 17.633, 10.728], [-6.305, 13.387, 10.859], [-1.402, 3.175, 11.421], [-10.085, 11.786, 11.499], [-14.38, 16.108, 11.447], [-5.609, 7.423, 11.518], [-7.928, 9.774, 11.798], [-12.259, 14.114, 11.823], [-3.624, 5.321, 11.695], [-4.096, 8.973, 12.107], [-13.002, 17.79, 12.161], [-8.673, 13.413, 12.218], [-2.044, 6.857, 12.28], [0.175, 4.569, 12.365], [-10.738, 15.654, 12.551], [-6.346, 11.216, 12.634], [2.396, 4.546, 13.019], [-4.085, 11.04, 13.062], [-8.524, 15.49, 13.128], [0.139, 6.791, 13.019], [-2.03, 9.011, 13.101], [-10.91, 17.877, 13.169], [-6.544, 13.478, 13.197], [0.447, 2.627, 13.821], [-6.02, 9.104, 13.841], [-1.818, 4.891, 13.833], [-10.49, 13.572, 13.913], [-3.947, 7.056, 13.892], [-12.835, 15.928, 13.895], [-8.478, 11.547, 13.93], [-10.459, 11.572, 15.101], [-12.62, 13.798, 14.958], [-14.861, 15.991, 15.02], [-1.633, 2.815, 14.958], [-3.841, 4.991, 15.032], [-6.007, 7.118, 15.022], [-8.174, 9.37, 14.855], [-8.225, 13.794, 15.429], [-10.42, 15.982, 15.344], [2.736, 2.827, 15.356], [0.566, 4.996, 15.292], [-1.634, 7.185, 15.362], [-3.793, 9.348, 15.374], [-5.994, 11.566, 15.304], [-10.657, 13.541, 16.666], [-12.869, 15.759, 16.635], [0.307, 2.564, 16.61], [-1.869, 4.744, 16.618], [-4.066, 6.932, 16.659], [-6.233, 9.123, 16.631], [-8.439, 11.34, 16.668], [-8.469, 15.738, 17.042], [-10.667, 17.937, 16.998], [2.505, 4.757, 16.996], [0.32, 6.939, 16.997], [-1.869, 9.134, 17.063], [-4.059, 11.332, 16.99], [-6.24, 13.514, 17.017], [-8.298, 13.679, 18.148], [-10.526, 15.89, 18.118], [-12.72, 18.089, 18.108], [0.46, 4.895, 18.097], [-1.719, 7.075, 18.135], [-3.933, 9.29, 18.139], [-6.106, 11.453, 18.102], [-10.239, 11.772, 18.839], [-12.433, 13.946, 18.851], [-14.637, 16.164, 18.805], [-1.466, 2.974, 18.847], [-3.649, 5.158, 18.871], [-5.845, 7.356, 18.883], [-8.02, 9.536, 18.852], [-10.384, 13.822, 19.971], [-12.578, 16.0, 19.942], [0.596, 2.83, 19.922], [-1.599, 5.014, 19.983], [-3.802, 7.207, 19.988], [-5.98, 9.405, 19.985], [-8.177, 11.598, 19.937], [-8.726, 15.468, 20.342], [-10.926, 17.669, 20.299], [2.25, 4.481, 20.305], [0.044, 6.684, 20.339], [-2.151, 8.857, 20.366], [-4.323, 11.059, 20.37], [-6.515, 13.247, 20.317], [-10.123, 11.859, 21.576], [-12.312, 14.053, 21.633], [-14.538, 16.267, 21.53], [-1.349, 3.054, 21.631], [-3.584, 5.272, 21.642], [-5.741, 7.44, 21.678], [-7.946, 9.664, 21.627], [-8.499, 13.474, 21.96], [-10.642, 15.703, 22.068], [-12.906, 17.877, 21.883], [0.32, 4.702, 21.994], [-1.942, 6.911, 21.988], [-4.117, 9.108, 22.024], [-6.302, 11.329, 21.977]]}}, {"contact_face": "(100)", "contact_strains_percent": [3.9, -3.9], "area_angstrom2": 88.8, "formula": "P36Re73Si104", "electron_barrier_eV": 0.46, "hole_barrier_eV": 0.66, "interface_energy_J_per_m2": 1.62, "rough_electron_barriers_at_the_semiconductors_upper_and_lower_faces_from_the_field_in_its_middle_eV": [0.36, 0.56], "k_mesh": [4, 4, 1], "largest_force_eV_per_angstrom": 0.076, "relaxation_settled": true, "thickest_mixed_layer_angstrom": 0.6, "contact_atoms": 109, "contact_atoms_over_3.6_angstrom_from_the_semiconductors": 73, "structure_from_the_learned_potential": {"lattice_angstrom": [[3.846, 7.693, 0.0], [-7.693, 7.693, 0.0], [5.322, 0.18, 39.543]], "species": ["Re", "Re", "Re", "Re", "Re", "Re", "P", "P", "P", "P", "P", "P", "Re", "Re", "Re", "Re", "Re", "Re", "Re", "Re", "Re", "Re", "Re", "Re", "P", "P", "P", "Si", "Si", "Si", "Si", "Si", "Si", "Si", "Si", "Si", "Re", "Si", "Si", "Si", "Si", "Si", "Si", "Si", "Si", "Si", "Si", "Si", "Si", "Si", "Si", "Si", "Si", "Si", "Si", "Si", "Si", "Si", "Si", "Si", "Si", "Si", "Si", "Si", "Si", "Si", "Si", "Si", "Si", "Si", "Si", "Si", "Si", "Si", "Si", "Si", "Si", "Si", "Si", "Si", "Si", "Si", "Si", "Si", "Si", "Si", "Si", "Si", "Si", "Si", "Si", "Si", "Si", "Si", "Si", "Si", "Si", "Si", "Si", "Si", "Si", "Si", "Si", "Si", "Si", "Si", "Si", "Si", "Si", "Si", "Si", "Si", "Si", "Si", "Si", "Si", "Si", "Si", "Si", "Si", "Si", "Si", "Si", "Si", "Si", "Si", "Si", "Si", "Si", "Si", "Si", "Si", "P", "P", "P", "Re", "Re", "Re", "Re", "Re", "Re", "Re", "Re", "Re", "Re", "Re", "Re", "P", "P", "P", "P", "P", "P", "Re", "Re", "Re", "Re", "Re", "Re", "Re", "Re", "Re", "Re", "Re", "Re", "P", "P", "P", "P", "P", "P", "Re", "Re", "Re", "Re", "Re", "Re", "Re", "Re", "Re", "Re", "Re", "Re", "P", "P", "P", "P", "P", "P", "Re", "Re", "Re", "Re", "Re", "Re", "Re", "Re", "Re", "Re", "Re", "Re", "P", "P", "P", "P", "P", "P", "Re", "Re", "Re", "Re", "Re", "Re"], "cartesian_positions_angstrom": [[-0.33, 10.355, -16.607], [-1.614, 7.768, -16.584], [-2.874, 5.242, -16.574], [-4.115, 9.153, -16.497], [-2.808, 11.721, -16.491], [-5.374, 6.59, -16.442], [1.436, 6.022, -16.261], [2.68, 8.609, -16.27], [0.124, 3.464, -16.235], [-6.369, 8.784, -15.2], [-5.152, 11.385, -15.18], [-3.829, 14.025, -15.169], [0.396, 8.321, -14.855], [-2.203, 3.252, -14.811], [-0.867, 5.807, -14.733], [-2.165, 9.689, -14.636], [-0.819, 12.278, -14.626], [-3.394, 7.198, -14.497], [3.069, 8.426, -13.975], [1.772, 5.836, -13.945], [0.462, 3.286, -13.91], [-3.476, 12.141, -13.798], [-4.739, 9.573, -13.76], [-6.003, 7.024, -13.634], [-0.189, 10.158, -13.586], [-2.643, 5.233, -13.463], [-1.351, 7.72, -13.375], [1.287, 7.749, -12.579], [0.003, 5.084, -12.409], [-1.353, 2.609, -12.388], [-4.132, 14.07, -12.294], [-2.807, 10.378, -12.276], [-6.759, 9.099, -12.274], [-1.657, 12.705, -12.255], [-5.366, 11.534, -12.158], [-4.112, 7.548, -12.032], [-3.43, 3.808, -11.914], [-0.487, 7.878, -11.169], [-3.66, 9.384, -10.352], [-3.885, 5.675, -10.346], [-0.169, 5.816, -10.189], [-0.011, 9.882, -10.097], [0.118, 1.266, -10.041], [-3.921, 14.253, -10.003], [-5.779, 5.826, -8.917], [-5.62, 9.59, -8.924], [1.835, 5.856, -8.888], [1.956, 9.558, -8.852], [-2.044, 5.73, -8.838], [-1.919, 9.62, -8.767], [-5.761, 11.557, -7.593], [-5.671, 7.707, -7.478], [-1.996, 11.594, -7.501], [-1.927, 3.807, -7.5], [-1.897, 7.668, -7.462], [1.894, 7.696, -7.422], [3.884, 7.692, -6.138], [0.015, 3.846, -6.159], [-0.006, 7.693, -6.081], [-0.028, 11.535, -6.15], [-3.8, 7.686, -6.092], [-3.891, 11.555, -6.133], [0.0, 1.923, -4.76], [0.0, 5.77, -4.76], [0.0, 9.616, -4.76], [-3.846, 5.77, -4.76], [-3.846, 9.616, -4.76], [-3.846, 13.462, -4.76], [-1.923, 13.462, -3.4], [-5.77, 9.616, -3.4], [1.923, 5.77, -3.4], [1.923, 9.616, -3.4], [-1.923, 5.77, -3.4], [-1.923, 9.616, -3.4], [-5.77, 7.693, -2.04], [-5.77, 11.539, -2.04], [1.923, 7.693, -2.04], [-1.923, 3.846, -2.04], [-1.923, 7.693, -2.04], [-1.923, 11.539, -2.04], [0.0, 11.539, -0.68], [-3.846, 7.693, -0.68], [-3.846, 11.539, -0.68], [3.846, 7.693, -0.68], [0.0, 3.846, -0.68], [0.0, 7.693, -0.68], [-3.846, 5.77, 0.68], [-3.846, 9.616, 0.68], [-3.846, 13.462, 0.68], [0.0, 1.923, 0.68], [0.0, 5.77, 0.68], [0.0, 9.616, 0.68], [1.923, 9.616, 2.04], [-1.923, 5.77, 2.04], [-1.923, 9.616, 2.04], [-1.923, 13.462, 2.04], [-5.77, 9.616, 2.04], [1.923, 5.77, 2.04], [-1.923, 3.846, 3.4], [-1.923, 7.693, 3.4], [-1.923, 11.539, 3.4], [-5.77, 7.693, 3.4], [-5.77, 11.539, 3.4], [1.923, 7.693, 3.4], [3.846, 7.693, 4.76], [0.0, 3.846, 4.76], [0.0, 7.693, 4.76], [0.0, 11.539, 4.76], [-3.846, 7.693, 4.76], [-3.846, 11.539, 4.76], [-0.217, 1.956, 6.132], [0.116, 5.693, 6.162], [-0.204, 9.589, 6.156], [-3.661, 5.766, 6.154], [-3.92, 9.686, 6.087], [-3.685, 13.448, 6.086], [-5.921, 9.612, 7.274], [-1.756, 13.315, 7.445], [2.125, 5.555, 7.442], [-2.15, 9.729, 7.616], [-1.691, 5.894, 7.61], [1.642, 9.622, 7.565], [-5.325, 7.686, 8.424], [2.116, 7.579, 8.485], [-1.924, 11.608, 9.158], [-3.215, 8.556, 9.425], [-4.681, 12.572, 9.524], [-0.888, 7.273, 9.543], [-5.886, 10.176, 9.504], [-7.347, 7.412, 9.602], [-2.201, 4.814, 9.607], [0.522, 9.952, 9.638], [0.43, 4.897, 10.494], [-0.815, 2.291, 10.556], [1.723, 7.442, 10.71], [-3.886, 10.637, 10.808], [-5.296, 8.137, 10.901], [-2.728, 13.244, 10.988], [-4.025, 4.095, 11.013], [-1.394, 9.201, 11.102], [-2.744, 6.682, 11.112], [1.154, 2.865, 11.83], [2.401, 5.407, 11.863], [-1.326, 4.2, 11.904], [-0.128, 0.302, 11.922], [-0.092, 6.753, 11.941], [1.237, 9.356, 11.956], [-4.794, 6.217, 12.26], [-2.192, 11.289, 12.282], [-3.53, 8.8, 12.294], [-3.637, 3.93, 13.353], [-1.066, 9.035, 13.385], [-2.369, 6.493, 13.399], [-4.542, 11.079, 13.644], [-3.273, 13.647, 13.68], [-5.821, 8.529, 13.685], [0.624, 4.762, 13.786], [1.904, 7.325, 13.789], [-0.64, 2.227, 13.795], [-3.209, 8.609, 14.639], [-1.932, 11.172, 14.638], [-4.514, 6.049, 14.627], [-0.693, 7.225, 14.773], [0.59, 9.808, 14.759], [-1.98, 4.667, 14.76], [-6.208, 10.359, 15.054], [-4.941, 12.897, 15.048], [-7.51, 7.794, 15.054], [1.576, 7.519, 16.131], [-0.987, 2.396, 16.129], [0.288, 4.962, 16.127], [-3.926, 10.615, 16.411], [-2.646, 13.176, 16.418], [-5.209, 8.048, 16.417], [-1.411, 9.254, 16.543], [-3.979, 4.127, 16.541], [-2.7, 6.687, 16.542], [1.15, 2.849, 17.404], [2.432, 5.408, 17.4], [-0.132, 0.28, 17.404], [-0.075, 6.771, 17.542], [1.209, 9.334, 17.536], [-1.358, 4.208, 17.539], [-3.549, 8.796, 17.813], [-2.264, 11.355, 17.814], [-4.828, 6.226, 17.814], [-1.069, 9.047, 18.887], [-3.632, 3.923, 18.886], [-2.353, 6.491, 18.889], [-4.55, 11.093, 19.18], [-3.268, 13.653, 19.183], [-5.834, 8.526, 19.177], [1.929, 7.318, 19.317], [-0.637, 2.19, 19.315], [0.649, 4.76, 19.317], [-3.211, 8.605, 20.152], [-1.928, 11.171, 20.157], [-4.491, 6.036, 20.156], [-0.691, 7.234, 20.299], [0.59, 9.796, 20.288], [-1.972, 4.672, 20.292], [-6.205, 10.342, 20.591], [-4.916, 12.904, 20.609], [-7.484, 7.775, 20.602], [1.582, 7.513, 21.666], [-0.969, 2.383, 21.662], [0.318, 4.967, 21.663], [-3.946, 10.638, 21.949], [-2.65, 13.183, 21.958], [-5.223, 8.043, 21.926], [-1.405, 9.248, 22.039], [-3.96, 4.105, 22.04], [-2.678, 6.685, 22.043]]}, "structure_relaxed_in_r2scan": {"lattice_angstrom": [[3.846, 7.693, 0.0], [-7.693, 7.693, 0.0], [5.307, 0.181, 39.596]], "species": ["Re", "Re", "Re", "Re", "Re", "Re", "P", "P", "P", "P", "P", "P", "Re", "Re", "Re", "Re", "Re", "Re", "Re", "Re", "Re", "Re", "Re", "Re", "P", "P", "P", "Si", "Si", "Si", "Si", "Si", "Si", "Si", "Si", "Si", "Re", "Si", "Si", "Si", "Si", "Si", "Si", "Si", "Si", "Si", "Si", "Si", "Si", "Si", "Si", "Si", "Si", "Si", "Si", "Si", "Si", "Si", "Si", "Si", "Si", "Si", "Si", "Si", "Si", "Si", "Si", "Si", "Si", "Si", "Si", "Si", "Si", "Si", "Si", "Si", "Si", "Si", "Si", "Si", "Si", "Si", "Si", "Si", "Si", "Si", "Si", "Si", "Si", "Si", "Si", "Si", "Si", "Si", "Si", "Si", "Si", "Si", "Si", "Si", "Si", "Si", "Si", "Si", "Si", "Si", "Si", "Si", "Si", "Si", "Si", "Si", "Si", "Si", "Si", "Si", "Si", "Si", "Si", "Si", "Si", "Si", "Si", "Si", "Si", "Si", "Si", "Si", "Si", "Si", "Si", "Si", "P", "P", "P", "Re", "Re", "Re", "Re", "Re", "Re", "Re", "Re", "Re", "Re", "Re", "Re", "P", "P", "P", "P", "P", "P", "Re", "Re", "Re", "Re", "Re", "Re", "Re", "Re", "Re", "Re", "Re", "Re", "P", "P", "P", "P", "P", "P", "Re", "Re", "Re", "Re", "Re", "Re", "Re", "Re", "Re", "Re", "Re", "Re", "P", "P", "P", "P", "P", "P", "Re", "Re", "Re", "Re", "Re", "Re", "Re", "Re", "Re", "Re", "Re", "Re", "P", "P", "P", "P", "P", "P", "Re", "Re", "Re", "Re", "Re", "Re"], "cartesian_positions_angstrom": [[-0.332, 10.306, -16.625], [-1.619, 7.724, -16.57], [-2.867, 5.193, -16.564], [-4.088, 9.127, -16.482], [-2.791, 11.687, -16.468], [-5.346, 6.557, -16.437], [1.413, 6.025, -16.239], [2.68, 8.587, -16.268], [0.132, 3.454, -16.252], [-6.398, 8.816, -15.168], [-5.18, 11.376, -15.141], [-3.839, 13.969, -15.146], [0.378, 8.247, -14.862], [-2.164, 3.229, -14.864], [-0.879, 5.754, -14.696], [-2.174, 9.664, -14.634], [-0.814, 12.271, -14.618], [-3.384, 7.159, -14.473], [3.042, 8.447, -13.991], [1.772, 5.833, -13.936], [0.395, 3.307, -13.938], [-3.463, 12.072, -13.753], [-4.759, 9.515, -13.722], [-6.02, 6.995, -13.652], [-0.121, 10.104, -13.669], [-2.638, 5.192, -13.388], [-1.348, 7.666, -13.312], [1.293, 7.739, -12.543], [0.191, 4.973, -12.268], [-1.409, 2.624, -12.358], [-4.106, 13.992, -12.275], [-2.266, 10.512, -12.228], [-6.79, 9.098, -12.296], [-1.638, 12.836, -12.259], [-5.298, 11.445, -12.113], [-4.077, 7.518, -11.997], [-3.59, 3.736, -11.905], [-0.469, 7.829, -11.113], [-3.654, 9.497, -10.504], [-3.868, 5.7, -10.324], [-0.153, 5.779, -10.117], [-0.034, 9.841, -10.067], [0.12, 1.278, -10.048], [-3.923, 14.252, -9.988], [-5.773, 5.841, -8.9], [-5.586, 9.6, -8.951], [1.851, 5.853, -8.837], [1.944, 9.551, -8.839], [-2.053, 5.72, -8.799], [-1.96, 9.608, -8.786], [-5.756, 11.539, -7.577], [-5.664, 7.728, -7.485], [-2.01, 11.581, -7.512], [-1.95, 3.794, -7.479], [-1.906, 7.676, -7.458], [1.898, 7.701, -7.398], [3.895, 7.696, -6.138], [0.009, 3.842, -6.158], [-0.014, 7.697, -6.076], [-0.05, 11.527, -6.144], [-3.806, 7.686, -6.087], [-3.888, 11.558, -6.124], [0.0, 1.923, -4.76], [0.0, 5.77, -4.76], [0.0, 9.616, -4.76], [-3.846, 5.77, -4.76], [-3.846, 9.616, -4.76], [-3.846, 13.462, -4.76], [-1.923, 13.462, -3.4], [-5.77, 9.616, -3.4], [1.923, 5.77, -3.4], [1.923, 9.616, -3.4], [-1.923, 5.77, -3.4], [-1.923, 9.616, -3.4], [-5.77, 7.693, -2.04], [-5.77, 11.539, -2.04], [1.923, 7.693, -2.04], [-1.923, 3.846, -2.04], [-1.923, 7.693, -2.04], [-1.923, 11.539, -2.04], [0.0, 11.539, -0.68], [-3.846, 7.693, -0.68], [-3.846, 11.539, -0.68], [3.846, 7.693, -0.68], [0.0, 3.846, -0.68], [0.0, 7.693, -0.68], [-3.846, 5.77, 0.68], [-3.846, 9.616, 0.68], [-3.846, 13.462, 0.68], [0.0, 1.923, 0.68], [0.0, 5.77, 0.68], [0.0, 9.616, 0.68], [1.923, 9.616, 2.04], [-1.923, 5.77, 2.04], [-1.923, 9.616, 2.04], [-1.923, 13.462, 2.04], [-5.77, 9.616, 2.04], [1.923, 5.77, 2.04], [-1.923, 3.846, 3.4], [-1.923, 7.693, 3.4], [-1.923, 11.539, 3.4], [-5.77, 7.693, 3.4], [-5.77, 11.539, 3.4], [1.923, 7.693, 3.4], [3.846, 7.693, 4.76], [0.0, 3.846, 4.76], [0.0, 7.693, 4.76], [0.0, 11.539, 4.76], [-3.846, 7.693, 4.76], [-3.846, 11.539, 4.76], [-0.258, 1.966, 6.131], [0.146, 5.684, 6.146], [-0.256, 9.592, 6.157], [-3.573, 5.786, 6.108], [-3.935, 9.7, 6.101], [-3.661, 13.452, 6.072], [-5.959, 9.716, 7.288], [-1.658, 13.436, 7.34], [2.157, 5.474, 7.43], [-2.202, 9.842, 7.681], [-1.64, 5.862, 7.627], [1.605, 9.537, 7.567], [-5.417, 7.78, 8.401], [2.065, 7.488, 8.475], [-1.746, 11.839, 9.019], [-3.252, 8.583, 9.491], [-4.625, 12.504, 9.524], [-0.885, 7.237, 9.591], [-5.92, 10.205, 9.56], [-7.378, 7.348, 9.597], [-2.224, 4.782, 9.624], [0.484, 9.865, 9.667], [0.389, 4.856, 10.522], [-0.823, 2.282, 10.556], [1.677, 7.394, 10.711], [-3.963, 10.628, 10.957], [-5.311, 8.12, 10.92], [-2.729, 13.177, 10.988], [-4.021, 4.011, 10.999], [-1.412, 9.137, 11.176], [-2.753, 6.633, 11.134], [1.126, 2.815, 11.898], [2.363, 5.382, 11.876], [-1.349, 4.162, 11.985], [-0.153, 0.249, 11.923], [-0.112, 6.718, 12.022], [1.232, 9.3, 12.007], [-4.81, 6.197, 12.279], [-2.19, 11.253, 12.314], [-3.558, 8.743, 12.361], [-3.636, 3.874, 13.372], [-1.09, 8.998, 13.44], [-2.352, 6.426, 13.416], [-4.585, 11.055, 13.696], [-3.322, 13.616, 13.692], [-5.859, 8.488, 13.708], [0.612, 4.736, 13.814], [1.884, 7.294, 13.812], [-0.674, 2.181, 13.826], [-3.236, 8.575, 14.694], [-1.949, 11.145, 14.675], [-4.518, 6.011, 14.648], [-0.731, 7.192, 14.85], [0.554, 9.772, 14.832], [-2.014, 4.62, 14.834], [-6.235, 10.3, 15.106], [-4.948, 12.858, 15.119], [-7.51, 7.734, 15.109], [1.562, 7.507, 16.159], [-0.993, 2.374, 16.169], [0.281, 4.942, 16.16], [-3.918, 10.592, 16.44], [-2.633, 13.154, 16.437], [-5.2, 8.02, 16.443], [-1.433, 9.218, 16.594], [-3.998, 4.085, 16.588], [-2.717, 6.644, 16.592], [1.136, 2.809, 17.448], [2.414, 5.372, 17.454], [-0.152, 0.243, 17.446], [-0.065, 6.744, 17.602], [1.212, 9.308, 17.597], [-1.346, 4.179, 17.599], [-3.565, 8.783, 17.876], [-2.277, 11.347, 17.873], [-4.838, 6.212, 17.872], [-1.085, 9.01, 18.925], [-3.651, 3.889, 18.927], [-2.362, 6.446, 18.928], [-4.585, 11.056, 19.215], [-3.304, 13.621, 19.221], [-5.872, 8.49, 19.208], [1.907, 7.294, 19.367], [-0.657, 2.166, 19.365], [0.63, 4.731, 19.371], [-3.22, 8.581, 20.212], [-1.94, 11.152, 20.211], [-4.499, 6.013, 20.208], [-0.728, 7.211, 20.369], [0.548, 9.774, 20.359], [-2.007, 4.64, 20.364], [-6.229, 10.298, 20.644], [-4.931, 12.86, 20.672], [-7.5, 7.731, 20.665], [1.562, 7.506, 21.706], [-0.984, 2.367, 21.701], [0.321, 4.924, 21.718], [-3.941, 10.609, 21.964], [-2.636, 13.157, 21.973], [-5.221, 8.026, 21.948], [-1.408, 9.219, 22.108], [-3.967, 4.08, 22.111], [-2.686, 6.643, 22.119]]}}], "run_times": ["structure search with the learned potential PET-MAD, 3 runs (213 to 271 atoms): 1,109 to 1,570 s each on 16 vCPUs (AMD EPYC).", "r²SCAN relaxation in our DFT code (258 atoms): 1,118 s on 60 vCPUs (AMD EPYC).", "r²SCAN single point in our DFT code (258 atoms): 533 s on 60 vCPUs (AMD EPYC).", "r²SCAN relaxation in our DFT code (213 atoms): 492 s on 16 vCPUs (Intel Xeon).", "r²SCAN single point in our DFT code (213 atoms): 165 s on 60 vCPUs (AMD EPYC)."]}